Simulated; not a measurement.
{"formula": "AgRuCl6", "space_group": "R-3", "property": "magnetic ground state among collinear orders", "method": {"name": "r²SCAN", "program": "dft", "known_error": "On insulators without a U in our tests, it told rightly whether a magnet has a net moment or is an antiferromagnet in 124 of 135, missed measured ordered moments by 0.4 μB on average, and gave an order to 9 of 22 that really have none. Its competing phases and elements may have used any of our builds. Put on one zero, their energies agreed within 0.13 meV per atom in nine of ten, but about one magnetic run in fifty ended in another state."}, "notes": ["The moments are spins alone, and a site's is that within a sphere whose radius is about 0.4 of its atom's shortest bond. That holds only a third to three quarters of a 4d or 5d ion's spin."], "caution": "Some of these results are doubtful; see the notes after them.", "structure": {"cell": {"a": 6.161, "c": 17.027}, "sites": [["Ag", "3a", 0, 0, 0], ["Ru", "3b", 0, 0, 0.5], ["Cl", "18f", 0.0156, 0.3154, 0.422]], "relaxed_in": "r²SCAN", "starting_structure": "a calculated one from the Open Quantum Materials Database"}, "values": {"magnetic_order": "antiferromagnetic", "kind_of_order_is_decided_in_this_method": true, "net_moment_μB_per_formula_unit": 0.0, "site_moments_μB": {"Ru": [1.65, -1.65], "Cl": [0.09, -0.09]}, "list_of_orders": [{"order": "the ground state's order (spins opposed in 2/3 of the Ru–Ru pairs at 6.16 Å and 1/3 at 6.70 Å)", "energy_meV_per_magnetic_atom": -16.7}, {"order": "spins opposed in 2/3 of the Ru–Ru pairs at 6.16 Å and 2/3 at 6.70 Å", "energy_meV_per_magnetic_atom": -15.2}, {"order": "spins opposed in none of the Ru–Ru pairs at 6.16 Å and all at 6.70 Å", "energy_meV_per_magnetic_atom": -13.1}, {"order": "parallel spins", "energy_meV_per_magnetic_atom": 0}]}, "ground_state": {"method": "r²SCAN", "program": "dft", "energy_above_hull_meV_per_atom": 0}, "notes_on_the_results": {"notes": ["By their coarse meshes of k-points, the list's energies can be several meV off.", "Spins are opposed in 2/3 of the Ru–Ru pairs at 6.16 Å and in 1/3 at 6.70 Å. The spins form alternating (101) layers, 5.1 Å apart. With its spins parallel, the net moment is 3.00 μB per formula unit, which counts the spin outside the spheres too.", "This is the lowest state found from five collinear starts. The list's distances and energies, per Ru, are from rougher runs with fewer k-points, on the structure relaxed from parallel spins. With the full k-points, and relaxed only where that promised a gain, this state lies 13.9 meV per Ru below parallel spins. Relaxing this order promised next to no gain, so its structure is the one to which the parallel start relaxed. The list leaves out the state without moments, which lies at +605.", "Without a U, the gap in r²SCAN of a compound with moments on an open d shell can be several times too narrow.", "The ground state leaves out spin–orbit coupling, which is strong on Ru, and can change or remove the moments, and with them the order and any gap."]}}